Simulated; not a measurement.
{"formula": "MnRuP", "space_group": "Pnma", "property": "orbital make-up of the electronic states", "method": {"name": "r²SCAN, with Löwdin's projections of the states", "program": "our DFT code", "known_error": "In our tests on 61 crystals, our DFT code and VASP agreed within 0.05 eV on a centre and 1 point on a share nine times in ten, but another choice of orbitals often changes a share by 10 to 60% of itself, and typically moves a centre by 0.1 eV, or by 0.3 for an early metal's d and 0.7 for a metal's p."}, "notes": ["Our DFT code projects the states on free atoms' orbitals, made orthogonal by Löwdin's method, and our own script averages over energy, so counts and shares are approximate.", "A shell's centre is the mean energy of the middle 80% of its filled states, over all its element's atoms, and its marks are the means around their 10% and 90% points. Its count includes its share of the bonds, so a formally empty shell has one too.", "Energies are from the Fermi level, and states are counted down to −12 eV, or −17 for P 3p. A shell may have gaps between its marks, so its centre is a mean and needn't be a level. Weight in a distant band can pull a mark far out, and the centre too.", "Densities of states are of both spins, and are converged to about 5%, except beside narrow peaks and in dips. Those at the Fermi level are averaged over about 0.1 eV, so beside a steep edge they take in its tail.", "The rest of the states lies in shells that aren't named, such as most elements' outer s, or in no orbital, as between the atoms. Most metals' empty p shells aren't projected on, so their neighbours' counts and shares take in part of that weight.", "The remaining notes are on the crystal's structure and ground state.", "r²SCAN can give a metal moments that are too large, or that the real one lacks, and can choose the wrong order.", "r²SCAN's large moments on Mn made several metals' volumes over 5% too large in our tests."], "caution": "The crystal's structure or ground state is in some doubt; see the notes after the results.", "structure": {"cell": {"a": 6.225, "b": 3.721, "c": 6.99}, "sites": [["Mn", "4c", 0.0232, 0.25, 0.1677], ["Ru", "4c", 0.1564, 0.25, 0.5637], ["P", "4c", 0.2826, 0.25, 0.8714]], "relaxed_in": "r²SCAN", "starting_structure": "a calculated one, made by putting other elements into a structure from the Materials Project or the Crystallography Open Database and relaxing it with the learned potential PET-OMat"}, "values": {"filled_shells": {"Mn 3d": {"electrons_per_atom": 5.5, "centre_eV": -3.21, "lower_mark_eV": -5.1, "upper_mark_eV": -1.3}, "Ru 4d": {"electrons_per_atom": 7.4, "centre_eV": -3.27, "lower_mark_eV": -6.3, "upper_mark_eV": -1.1}, "P 3p": {"electrons_per_atom": 3.6, "centre_eV": -5.54, "lower_mark_eV": -7.3, "upper_mark_eV": -2.0}}, "states_at_the_fermi_level_per_eV_per_atom": 0.055, "mean_states_per_eV_per_atom_in_ranges_from_the_fermi_level": {"−1.5 to 0 eV": 0.55, "−0.3 to 0 eV": 0.17, "0 to 0.3 eV": 0.29, "0 to 1.5 eV": 0.58}, "shares_at_the_fermi_level_percent": {"Ru 4d": 41, "Mn 3d": 34, "P 3p": 15, "the rest": 10}, "states_at_the_fermi_level_per_eV_per_atom_of_its_element": {"Mn 3d": 0.057, "Ru 4d": 0.067, "P 3p": 0.024}}, "ground_state": {"method": "r²SCAN", "program": "our DFT code", "energy_above_hull_meV_per_atom": 0, "magnetic_order": "antiferromagnetic"}, "notes_on_the_results": {"notes": ["Within 1.5 eV of the Fermi level the density of states, per eV and atom and averaged over about 0.1 eV, is highest (0.84) at the lower end of that range. Within 1.5 eV of the Fermi level it is lowest (0.055) at the Fermi level.", "The remaining notes are on the crystal's structure and ground state.", "The ground state's bands, in r²SCAN, touch or overlap only slightly, and that functional can close a real gap."]}, "run_times": {"this_property": ["Our DFT code, r²SCAN single point with density of states (24 atoms, 160 k-points, 882-point k-mesh for the density of states, spin-polarised): 4.3 min on 16 vCPUs (AMD EPYC)."]}}